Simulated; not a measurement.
{"formula": "Cu2V2O7", "space_group": "C2/c", "property": "Bader charges", "method": {"name": "r²SCAN, with Bader's analysis of the density", "program": "our DFT code", "known_error": "In our tests on over 100 crystals, our DFT code's and VASP's mean charges of an element differed by 0.01 e in the median, and by about 0.3 e at most, in perchlorates, where our DFT code's match a calculation with all the electrons."}, "notes": ["Sites are numbered by element in the order of the structure's list, and are given only where an element's atoms differ by 0.05 e or more.", "A Bader charge is not an oxidation state: in a salt it's usually smaller, and in an alloy it also counts how the atoms share the space.", "Our own script averages the atoms' charges, and gives any maximum of the density on a bond between two like atoms of a non-metal or metalloid to those atoms.", "The remaining notes are on the crystal's structure and ground state.", "r²SCAN can choose the wrong magnetic order, or give one to a crystal that really has none."], "caution": "The crystal's structure or ground state is in some doubt; see the notes after the results.", "values": {"mean_charges_e": {"Cu": 1.3, "V": 2.28, "O": -1.02}, "charges_of_unlike_sites_e": {"O1": -1.06, "O2": -1.02, "O3": -0.98, "O4": -1.06}, "mean_basin_volumes_Å3": {"Cu": 10.8, "V": 7.6, "O": 15.5}}, "structure": {"cell": {"a": 7.75, "b": 7.951, "c": 10.087, "beta": 109.85}, "sites": [["Cu", "8f", 0.1888, 0.0714, 0.4856], ["V", "8f", 0.2211, 0.2799, 0.7861], ["O", "4e", 0, 0.6304, 0.25], ["O", "8f", 0.1236, 0.0899, 0.1026], ["O", "8f", 0.2261, 0.0955, 0.8633], ["O", "8f", 0.2396, 0.2511, 0.3731]], "relaxed_in": "r²SCAN", "starting_structure": "a measured one from the Crystallography Open Database"}, "ground_state": {"method": "r²SCAN", "program": "our DFT code", "energy_above_hull_meV_per_atom": 0, "magnetic_order": "antiferromagnetic"}, "notes_on_the_results": {"notes": ["The remaining notes are on the crystal's structure and ground state.", "Without a U, the gap in r²SCAN of a compound with moments on an open d shell can be several times too narrow."]}, "run_times": {"this_property": ["Our DFT code, r²SCAN single point with Bader charges (22 atoms, 144 k-points, spin-polarised): 36 s on 16 vCPUs (AMD EPYC)."]}}